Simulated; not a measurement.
{"reaction": "[CrCl₂(H₂O)₄]⁺ + Cl⁻ ⇌ [CrCl₃(H₂O)₃] + H₂O", "what": "Binding of Cl⁻, to give Cr(III) with 3 × chloride, at a net charge of 0", "ligand": {"name": "chloride", "as_a_neutral_molecule": "HCl", "SMILES_without_its_movable_protons,_and_with_its_donors_numbered": "[Cl-:1]"}, "about": "An equilibrium in water at 25 °C and infinite dilution, of the sort that decides what wet etches, cleans and polishes dissolve and keep in solution. A complex here has one central atom, and is given in its lowest form found, with whatever number of bound waters that has. Ions and ligands are crossed to fill series, so many of these species would really precipitate, polymerise or react further, or form too slowly to be seen, and none of that is considered.", "series": ["Binding of Cl⁻, to give M(III) with 3 × chloride, at a net charge of 0", "Binding of L, with a charge of −1, to give Cr(III) with 3 × L, at a net charge of 0", "Binding of Cl⁻, to give Cr(III) with n × chloride, at a net charge of +3 − n"], "method": {"solvent": "There are two models of the water, both inside a continuum. The fuller one gives each solute 12 explicit outer waters, beyond any that are bound to its centre. The other has no outer waters. The continuum has no hydrogen bonds, and hydrates small or highly charged ions too weakly, so without outer waters a reaction that neutralises charge is often too favourable by many powers of ten.", "structures": "The learned potential OrbMol-v2, with a cheap continuum and corrections from DFT, searched the number of bound waters, the donors, the protons' places, the shape and the conformation. The lowest forms were then relaxed in B3LYP-D4 by PySCF, in C-PCM water with SMD's radii, with def2-SVP on H to F, def2-TZVP on heavier atoms (less the main groups' f functions), and diffuse functions on N, chalcogens and halogens. They were ranked by their free energy in ωB97M-V, the main method, less 8 kJ/mol for each bound water, which is our estimate of its gain from outer waters. The lowest was given outer waters, as were any close second and any likely form with one or two more bound waters, which may last only among outer ones. The lowest of those was then taken, by that method and the potential's vibrations, or by DFT's own where those were in doubt. It's used in every method. The model with no outer waters uses the form from which that cluster was begun, which needn't be its own lowest. Except under its clusters, a species is described below as it is with no outer waters.", "outer_waters": "The learned potential searched about 250 arrangements of the outer waters on that form, and B3LYP-D4 relaxed the whole of the likeliest cluster in which the solute keeps its protons and ligands. Its vibrations are from one-sided differences of DFT's forces, less the potential's estimate of their anharmonic error. A solute X has the chemical potential of X(H₂O)₁₂, less that of (H₂O)₁₂ at a twelfth of the liquid's concentration. One minimum so stands for the liquid's many arrangements. Bound waters may come off as it relaxes, which leaves more than 12 outer ones, and those further ones are subtracted at water's own chemical potential. The solute's conformation isn't searched again among the waters, so it may keep an inner hydrogen bond that they would really open. A free ligand, or an ion with only water's ligands, usually has the mean of two or three independent searches. Any CCSD(T) value with outer waters is ωB97M-V's, plus what CCSD(T) changes in the reaction without them, in which each proton is for this counted as H₃O⁺ less H₂O. There is none if a species has another form among the waters.", "free_energies": "All methods share the terms for nuclear motion: a rigid rotor with B3LYP-D4's unscaled harmonic vibrations, from differences of its forces, with Grimme's free-rotor entropy for modes under about 100 cm⁻¹. Small imaginary wavenumbers, which waters' nearly free turns often give, count as real. The terms include the spin's multiplicity and the symmetry number, which for a complex and its clusters is that of its donors on the nearest ideal polyhedron, halved if it's chiral and its ligand isn't. A linear complex has the whole molecule's, if that is larger. Other forms, conformers and orbital degeneracy aren't counted. Solutes are at 1 mol/L, and water is the pure liquid.", "energies": "Final energies are single points by PySCF, in the def2-TZVPD basis with density fitting, in SMD's continuum of water at 25 °C, with SMD18's radii for Br and I and at least 2 Å for each metal. Elements past Kr have def2's scalar-relativistic core potentials, and there is no other relativity, no spin–orbit coupling and no counterpoise correction. The second continuum is C-PCM, with 1.2 times the van der Waals radii (1.32 Å for H, and at least 2.4 Å for metals) and no surface tensions. The values in a vacuum are on the same structures. There most ions with two or more negative charges don't bind their last electrons, which only the basis holds in. Open shells are unrestricted. Several fillings of the centre's open shell were tried where its levels lie close.", "water": "With outer waters, a water molecule's chemical potential is the step from (H₂O)₁₂ to (H₂O)₁₃, by the means of about 16 searches of each. Without them, it's that of one molecule in the continuum, at 55.34 mol/L.", "properties": "Charges, spins and Wiberg's bond orders are of ωB97M-V's orbitals in SMD, in intrinsic atomic orbitals that are built on the free atoms' Hartree–Fock orbitals. The frontier levels are that calculation's too, where the lowest empty one is often a diffuse state, and the dipole is about the centre of mass.", "tests": "Of 464 species that were searched again with twice the starts, 13 came out over 14 kJ/mol lower with outer waters, which is 2.5 powers of ten in a constant, and 13 as much higher. The largest fall was 25 kJ/mol. Of 925 searches of outer waters on ions that had several, 1 ended over 25 kJ/mol above their middle one, or the lower of two. Such a stray is left out, but wouldn't be noticed in a complex with a ligand, which nearly always has only one. In 189 reactions with no outer waters, ωB97M-V/def2-QZVPPD was 2.9 kJ/mol from the main method on average (4.2% of their free energies' mean size). In 189 reactions with no outer waters, ωB97M-V by Psi4 was 0.9 kJ/mol from the main method on average (1.3% of their free energies' mean size).", "runs": "The runs below include those on rival forms, whose warnings needn't apply to the forms that are used."}, "results": [{"model": "with 12 outer waters", "equation": "[CrCl₂(H₂O)₄]⁺ + Cl⁻ ⇌ [CrCl₃(H₂O)₃] + H₂O", "known_error": "Against 553 binding constants that were measured, or follow from measured constants, ωB97M-V's values with 12 outer waters were 2.5 powers of ten off on average (50% of their mean size), with a mean error of +1.8. The other methods' average misses were: PBE0-D3(BJ) 3.3, r²SCAN-D4 2.9, CCSD(T) 2.5 (on 131). Between like-charged cases that differ only in the ion or the ligand, the 2741 changes were off by 67% of their measured mean size, and 92% of the 1754 of a power of ten or more had the right sign. Within one oxidation state, the 2708 changes were off by 67% of their measured mean size, and 92% of the 1736 of a power of ten or more had the right sign. The check of ωB97M-V, whose marks were 2 powers of ten, 50% and 85%, was missed. For the 270 with a ligand that we class, like this one, as binding by one donor, the mean error was +0.3, with a standard deviation of 1.9. For the 47 with this case's charges, the mean error was +0.0, with a standard deviation of 2.1. For the 16 with this ion, the mean error was +0.8, with a standard deviation of 3.0. For the 39 with this ligand, the mean error was −1.0, with a standard deviation of 2.0.", "scatter": "Independent searches of one solute's outer waters scatter by about 6 kJ/mol, which here is a standard deviation of about 1.5 in the value.", "log₁₀ K of binding": {"ωB97M-V": -4.0, "PBE0-D3(BJ)": -3.0, "r²SCAN-D4": -3.3}, "agreement": "The 3 methods agree in sign, and span 1.0, or 25% of ωB97M-V's value. They share the structures and the model of the water, whose errors aren't in that spread."}, {"model": "with no outer waters", "equation": "[CrCl₂(H₂O)₄]⁺ + Cl⁻ ⇌ [CrCl₃(H₂O)₃] + H₂O", "known_error": "Against 553 binding constants that were measured, or follow from measured constants, ωB97M-V's values with no outer waters were 9.3 powers of ten off on average (185% of their mean size), with a mean error of +9.3. The other methods' average misses were: PBE0-D3(BJ) 10.0, r²SCAN-D4 10.1, LC-ωPBE-D3(BJ) 10.4, CCSD(T) 9.1 (on 188). Between like-charged cases that differ only in the ion or the ligand, the 2741 changes were off by 121% of their measured mean size, and 93% of the 1754 of a power of ten or more had the right sign. Within one oxidation state, the 2708 changes were off by 120% of their measured mean size, and 93% of the 1736 of a power of ten or more had the right sign. The check of ωB97M-V, whose marks were 2 powers of ten, 50% and 85%, was missed. For the 270 with a ligand that we class, like this one, as binding by one donor, the mean error was +6.9, with a standard deviation of 5.1. For the 47 with this case's charges, the mean error was +7.4, with a standard deviation of 4.2. For the 16 with this ion, the mean error was +14.1, with a standard deviation of 9.2. For the 39 with this ligand, the mean error was +8.3, with a standard deviation of 4.2.", "log₁₀ K of binding": {"ωB97M-V": 8.1, "PBE0-D3(BJ)": 8.8, "r²SCAN-D4": 8.8, "LC-ωPBE-D3(BJ)": 8.6}, "agreement": "The 4 methods agree in sign, and span 0.7, or 9% of ωB97M-V's value. They share the structures and the model of the water, whose errors aren't in that spread.", "in_another_continuum": {"ωB97M-V in C-PCM": 6.9}}], "free_energy's_parts_kJ_per_mol": {"ωB97M-V energy in a vacuum": -477.9, "ωB97M-V SMD solvation": 444.0, "B3LYP-D4 nuclear motion, with spin and symmetry": -12.5, "total with no outer waters": -46.5, "ωB97M-V change to the model with outer waters": 69.3, "total with 12 outer waters": 22.8}, "species": [{"species": "[CrCl₂(H₂O)₄]⁺", "spin": "quartet", "spins_tried": ["quartet"], "ωB97M-V_⟨S²⟩": 3.774, "coordination_number": 6, "shape": "octahedral", "opposite_each_other": ["Cl and Cl", "H₂O and H₂O", "H₂O and H₂O"], "bonds_to_the_centre": [{"donor": "Cl", "B3LYP-D4_lengths_Å": [2.305, 2.306], "ωB97M-V_bond_orders": [0.56, 0.56]}, {"donor": "H₂O", "B3LYP-D4_lengths_Å": [2.029, 2.031, 2.031, 2.034], "ωB97M-V_bond_orders": [0.34, 0.34, 0.33, 0.33]}], "ωB97M-V_charges_e": {"Cr": 1.42, "Cl, on average": -0.59, "H₂O, on average": 0.19}, "ωB97M-V_spin_on_the_centre": 2.93, "most_positive_proton": {"on": "O", "ωB97M-V_charge_e": 0.446, "B3LYP-D4_bond_length_Å": 0.974}, "ωB97M-V_levels_eV": {"highest filled": -10.421, "lowest empty": -0.655}, "ωB97M-V_dipole_D": 3.34, "ωB97M-V_SMD_solvation_energy_kJ_per_mol": -340.3, "B3LYP-D4_zero_point_energy_kJ_per_mol": 270.8, "symmetry_number": 8, "searched": {"relaxations by the learned potential": 264, "constitutions ranked by DFT": 7, "forms that DFT began to relax": 6}, "its_clusters_with_outer_waters": [{"hydrogen_bonds_given_to_the_outer_waters": 8, "hydrogen_bonds_taken_from_them": 4, "ωB97M-V_charge_on_them_e": 0.59, "B3LYP-D4_bonds_to_the_centre_Å": {"Cl": [2.368, 2.37], "H₂O": [1.98, 2.001, 2.012, 2.026]}, "ωB97M-V_chemical_potential_less_that_with_no_outer_waters_kJ_per_mol": -53.7}]}, {"species": "Cl⁻", "spin": "singlet", "ωB97M-V_most_negative_donor's_charge_e": -1.0, "ωB97M-V_levels_eV": {"highest filled": -8.9, "lowest empty": 2.17}, "ωB97M-V_dipole_D": 0.0, "ωB97M-V_SMD_solvation_energy_kJ_per_mol": -269.7, "B3LYP-D4_zero_point_energy_kJ_per_mol": 0.0, "symmetry_number": 1, "its_clusters_with_outer_waters": [{"hydrogen_bonds_given_to_the_outer_waters": 0, "hydrogen_bonds_taken_from_them": 4, "ωB97M-V_charge_on_them_e": -0.25, "ωB97M-V_chemical_potential_less_that_with_no_outer_waters_kJ_per_mol": -32.2}, {"hydrogen_bonds_given_to_the_outer_waters": 0, "hydrogen_bonds_taken_from_them": 4, "ωB97M-V_charge_on_them_e": -0.27, "ωB97M-V_chemical_potential_less_that_with_no_outer_waters_kJ_per_mol": -30.5}, {"hydrogen_bonds_given_to_the_outer_waters": 0, "hydrogen_bonds_taken_from_them": 4, "ωB97M-V_charge_on_them_e": -0.26, "ωB97M-V_chemical_potential_less_that_with_no_outer_waters_kJ_per_mol": -31.9}]}, {"species": "[CrCl₃(H₂O)₃]", "spin": "quartet", "spins_tried": ["quartet"], "ωB97M-V_⟨S²⟩": 3.782, "coordination_number": 6, "shape": "octahedral", "opposite_each_other": ["Cl and Cl", "Cl and H₂O", "H₂O and H₂O"], "bonds_to_the_centre": [{"donor": "Cl", "B3LYP-D4_lengths_Å": [2.308, 2.332, 2.334], "ωB97M-V_bond_orders": [0.61, 0.53, 0.52]}, {"donor": "H₂O", "B3LYP-D4_lengths_Å": [2.045, 2.048, 2.09], "ωB97M-V_bond_orders": [0.32, 0.32, 0.26]}], "ωB97M-V_charges_e": {"Cr": 1.33, "Cl, on average": -0.61, "H₂O, on average": 0.17}, "ωB97M-V_spin_on_the_centre": 2.95, "most_positive_proton": {"on": "O", "ωB97M-V_charge_e": 0.442, "B3LYP-D4_bond_length_Å": 0.973}, "ωB97M-V_levels_eV": {"highest filled": -9.75, "lowest empty": -0.406}, "ωB97M-V_dipole_D": 9.68, "ωB97M-V_SMD_solvation_energy_kJ_per_mol": -135.2, "B3LYP-D4_zero_point_energy_kJ_per_mol": 205.5, "symmetry_number": 2, "searched": {"relaxations by the learned potential": 352, "constitutions ranked by DFT": 10, "forms that DFT began to relax": 8}, "B3LYP-D4_harmonic_wavenumbers_cm⁻¹": "50i 22i 98 113 127 130 146 163 173 182 193 198 252 296 329 358 379 410 475 486 550 641 660 699 1559 1568 1580 3715 3716 3718 3789 3790 3794", "B3LYP-D4_atoms_Å": "Cr 0.000 0.000 0.000; Cl -0.829 0.108 -2.152; Cl -1.109 1.920 0.724; Cl 1.227 -1.948 -0.380; O 1.633 1.129 -0.503; O 0.764 -0.090 1.944; O -1.577 -1.138 0.635; H 2.479 0.649 -0.514; H 1.005 -0.982 2.250; H -2.454 -0.719 0.578; H 1.779 1.924 0.038; H 0.189 0.291 2.630; H -1.665 -2.010 0.213", "its_clusters_with_outer_waters": [{"hydrogen_bonds_given_to_the_outer_waters": 6, "hydrogen_bonds_taken_from_them": 7, "ωB97M-V_charge_on_them_e": 0.35, "B3LYP-D4_bonds_to_the_centre_Å": {"Cl": [2.333, 2.375, 2.378], "H₂O": [2.018, 2.034, 2.059]}, "ωB97M-V_chemical_potential_less_that_with_no_outer_waters_kJ_per_mol": -25.0}], "the_first_cluster's_B3LYP-D4_atoms_Å": "Cr 0.000 0.000 0.000; Cl -1.100 0.161 -2.051; Cl -0.807 2.125 0.699; Cl 0.889 -2.136 -0.538; O 1.683 0.833 -0.737; O 0.948 -0.111 1.824; O -1.632 -0.879 0.837; H 2.530 0.326 -0.553; H 1.180 -1.035 2.137; H -2.469 -0.316 0.813; H 1.869 1.760 -0.418; H 0.449 0.322 2.572; H -1.877 -1.764 0.441; O 2.291 3.235 0.333; H 2.671 2.786 1.125; H 1.398 3.497 0.614; O -3.776 0.640 0.923; H -4.068 0.481 1.856; H -3.340 1.508 0.934; O 4.194 -1.666 2.140; H 3.307 -2.014 2.385; H 4.424 -1.051 2.854; O 2.014 2.093 4.894; H 2.062 3.039 5.099; H 2.523 1.982 4.055; O 4.001 -0.377 -0.282; H 4.680 0.314 -0.260; H 4.061 -0.822 0.601; O -2.103 -3.248 -0.297; H -1.168 -3.335 -0.564; H -2.247 -3.964 0.343; O 3.103 1.596 2.412; H 2.462 0.904 2.132; H 3.978 1.193 2.306; O -4.386 -0.091 3.487; H -3.492 -0.470 3.668; H -4.497 0.620 4.136; O -0.305 1.189 3.824; H -0.677 1.897 3.270; H 0.477 1.585 4.292; O -1.816 -1.120 3.651; H -1.298 -0.321 3.897; H -1.708 -1.153 2.675; O -0.232 -3.229 4.407; H 0.055 -3.102 5.324; H -0.847 -2.475 4.219; O 1.605 -2.572 2.549; H 0.983 -2.880 3.263; H 1.320 -3.007 1.726"}], "run_times": ["a search by a learned potential (OrbMol-v2, with a cheap continuum), with single points by B3LYP-D4 in C-PCM water in PySCF, 3 runs (3 to 16 atoms): 18 to 110 s each on 8 vCPUs (AMD EPYC, Intel Xeon).", "relaxation of the likeliest forms by B3LYP-D4 in C-PCM water, in PySCF, 2 runs (13 to 15 atoms): 350 to 601 s each on 8 vCPUs (AMD EPYC, Intel Xeon).", "a search by a learned potential (OrbMol-v2, with a cheap continuum), with single points and forces by B3LYP-D4 in C-PCM water in PySCF, 2 runs (13 to 15 atoms): 166 to 203 s each on 8 vCPUs (AMD EPYC).", "relaxation of the likeliest forms by B3LYP-D4 in C-PCM water, in PySCF (3 atoms): 17 s on 4 vCPUs (AMD EPYC).", "vibrations by B3LYP-D4 in C-PCM water, in PySCF (3 atoms): 5 s on 4 vCPUs (AMD EPYC).", "def2-TZVPD single points in PySCF, in four functionals in SMD water, and in ωB97M-V also in C-PCM and a vacuum, 10 runs (1 to 15 atoms): 9 to 399 s each on 4 vCPUs (AMD EPYC, Intel Xeon).", "vibrations by B3LYP-D4 in C-PCM water, in PySCF, 2 runs (13 to 15 atoms): 195 to 254 s each on 16 vCPUs (AMD EPYC).", "a search of outer waters by a learned potential (OrbMol-v2, with a cheap continuum), 5 runs (37 to 51 atoms): 419 to 583 s each on 32 vCPUs (AMD EPYC, Intel Xeon).", "relaxation with outer waters by B3LYP-D4 in C-PCM water, in PySCF, 5 runs (37 to 51 atoms): 310 to 1,272 s each on 16 vCPUs (AMD EPYC, Intel Xeon).", "vibrations with outer waters by B3LYP-D4 in C-PCM water, in PySCF, 9 runs (37 to 51 atoms): 642 to 2,385 s each on 32 vCPUs (AMD EPYC, Intel Xeon).", "def2-TZVPD single points in PySCF, in three functionals in SMD water, 2 runs (49 to 51 atoms): 1,460 to 1,851 s each on 16 vCPUs (Intel Xeon).", "single point by B3LYP-D4 in C-PCM water, in PySCF (1 atoms): 11 s on 4 vCPUs (AMD EPYC).", "def2-TZVPD single points in PySCF, in three functionals in SMD water, 3 runs (37 atoms): 535 to 639 s each on 8 vCPUs (AMD EPYC, Intel Xeon)."]}